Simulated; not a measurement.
{"formula": "Ag5InF8", "space_group": "C2/m", "property": "Seebeck coefficient against doping and temperature", "of": {"carriers": "holes"}, "method": {"name": "Boltzmann equation at a constant relaxation time, on HSE06's bands with spin–orbit coupling, as our own script fitted them to its levels and r²SCAN's", "program": "The DFT code and BoltzTraP2 26.3.1", "known_error": "In our tests on 16 doped crystals with gaps under 1 eV in r²SCAN, it missed 66 measured coefficients by 20 μV/K in the median, and nine in ten by under 70."}, "notes": ["BoltzTraP2 interpolated the bands from 139 k-points that symmetry leaves distinct, and misses further points near the edges by about 1 meV.", "Each mass is that of one parabolic band with as many holes and the same conductivity or Seebeck coefficient.", "The values without an axis are for grains of all orientations side by side. In so low a symmetry the axes are the conductivity's principal ones, which are found anew at each doping and temperature.", "While one sign of carrier conducts, the coefficient depends on how the relaxation time changes with energy, and not on its length. The second set of values has scattering in proportion to the density of states, which in doped crystals missed measurements by more, nearly always falling short, and sometimes had the wrong sign.", "Doping only moves the Fermi level in the static crystal's bands, which is crude at 10²¹ per cm³. Phonon drag and polarons are left out, and whether the crystal can be so doped or so heated isn't calculated.", "The remaining notes are on the crystal's structure and ground state.", "r²SCAN puts Cu's and Ag's filled d levels too high, so such a compound's gap is typically 1 to 2 eV too narrow, and can close."], "caution": "Some of these results are doubtful; see the notes after them.", "structure": {"cell": {"a": 9.664, "b": 7.501, "c": 7.235, "beta": 123.35}, "sites": [["Ag", "2a", 0, 0, 0], ["Ag", "4e", 0.25, 0.25, 0], ["Ag", "4i", 0.3977, 0, 0.5967], ["In", "2c", 0, 0, 0.5], ["F", "4i", 0.2465, 0, 0.7699], ["F", "4i", 0.2899, 0, 0.2132], ["F", "8j", 0.0499, 0.1884, 0.332]], "relaxed_in": "r²SCAN", "starting_structure": "a calculated one from the Alexandria database"}, "values": {"net_doping_per_cm3": [1e+18, 1e+19, 1e+20, 1e+21], "seebeck_coefficient_microvolt_per_K": {"300 K": [730, 532, 334, 145], "600 K": [813, 615, 417, 222], "900 K": [861, 662, 464, 268]}, "seebeck_coefficient_with_scattering_by_density_of_states_microvolt_per_K": {"300 K": [675, 476, 279, 88], "600 K": [768, 570, 372, 179], "900 K": [832, 634, 436, 243]}, "seebeck_coefficient_by_axis_microvolt_per_K": {"best conducting": {"300 K": [730, 532, 334, 143], "600 K": [802, 604, 406, 209], "900 K": [845, 647, 449, 252]}, "second": {"300 K": [725, 527, 330, 144], "600 K": [832, 634, 436, 245], "900 K": [880, 682, 483, 288]}, "third": {"300 K": [742, 544, 346, 156], "600 K": [829, 631, 433, 239], "900 K": [887, 689, 491, 296]}}, "conductivity_over_relaxation_time_1e18_per_ohm_m_s": {"300 K": [0.0032, 0.032, 0.32, 2.6], "600 K": [0.0016, 0.016, 0.16, 1.4], "900 K": [0.0011, 0.011, 0.11, 1.0]}, "conductivity_over_relaxation_time_by_axis_1e18_per_ohm_m_s": {"best conducting": {"300 K": [0.0063, 0.063, 0.62, 5.0], "600 K": [0.003, 0.03, 0.3, 2.7], "900 K": [0.002, 0.02, 0.2, 1.8]}, "second": {"300 K": [0.0023, 0.023, 0.22, 1.7], "600 K": [0.0012, 0.012, 0.12, 1.1], "900 K": [0.00092, 0.0092, 0.092, 0.88]}, "third": {"300 K": [0.0011, 0.011, 0.11, 0.9], "600 K": [0.0006, 0.006, 0.06, 0.55], "900 K": [0.00046, 0.0046, 0.046, 0.44]}}, "fermi_level_below_the_valence_band_top_eV": {"300 K": [-0.17, -0.11, -0.05, 0.02], "600 K": [-0.4, -0.28, -0.16, -0.04], "900 K": [-0.65, -0.47, -0.29, -0.11]}, "conductivity_mass_in_electron_masses": {"300 K": [8.7, 8.7, 8.9, 11], "600 K": [17, 18, 18, 20], "900 K": [25, 25, 25, 27]}, "seebeck_mass_in_electron_masses": {"300 K": [6.3, 6.3, 6.2, 5.8], "600 K": [5.9, 5.9, 5.9, 5.8], "900 K": [5.7, 5.7, 5.7, 5.7]}, "highest_power_factor_over_relaxation_time_1e10_W_per_m_K2_s": {"300 K": 5.8, "600 K": 7.1, "900 K": 7.5}, "doping_at_that_power_factor_per_cm3": {"300 K": 6e+20, "600 K": 1e+21, "900 K": 1e+21}, "seebeck_coefficient_at_that_power_factor_microvolt_per_K": {"300 K": 187, "600 K": 222, "900 K": 268}, "gap_of_these_bands_eV": 2.23}, "ground_state": {"method": "r²SCAN", "program": "dft", "energy_above_hull_meV_per_atom": 42, "magnetic_order": "none"}, "notes_on_the_results": {"notes": ["The holes are so heavy that they may hop rather than move in bands, which the calculation assumes.", "The bands are r²SCAN's, corrected by a fit to HSE06's own levels at 38 k-points. Near the edges the fit misses a point that is left out of it by about 4 meV, on average.", "The bands have a gap of 2.23 eV, against a gap of 0.82 eV in r²SCAN with spin–orbit coupling.", "Within 0.3 eV of their top, the valence bands have maxima at Γ (one valley), at the zone-boundary point k = (0, 0, 0.5) (one valley, 0.12 eV lower) and at the zone-boundary point k = (0, 0, 0.5) (one valley, 0.22 eV lower). Here k is in the reciprocal axes of the conventional cell. Valleys with a barrier of under 15 meV between them count as one.", "The highest power factor is sought among the dopings of 10¹⁷ to 10²¹ per cm³ that give the coefficient the carriers' own sign, and leave the Fermi level within 0.5 eV of the gap. At 600 and 900 K it is still rising at one of those limits.", "The remaining notes are on the crystal's structure and ground state.", "Another structure of this formula, one built by analogy with a form of ErAg₅F₈, in space group I-4, lies 28 meV per atom below the crystal."]}, "run_times": {"this_property": ["r²SCAN+SOC single point with band energies, 4 runs (14 atoms, 80 k-points): from 12 s (bands at 42 k-points) to 35 s (bands at 66 k-points) on 16 vCPUs, summing to 1.7 min.", "Gaussian-process model of a hybrid's correction to the bands, 3 runs: 1 to 2 s each on 4 vCPUs (AMD EPYC), summing to 4 s.", "HSE06+SOC single point with band energies, 3 runs (14 atoms, 18 k-points, light settings): from 1.8 min (bands at 9 k-points) to 2.2 min (bands at 12 k-points) on 16 vCPUs (Intel Xeon), summing to 5.8 min.", "BoltzTraP2, band interpolation and Boltzmann transport (14 atoms, 13 bands, 139 irreducible k-points): 8 s on 4 vCPUs (AMD EPYC).", "BoltzTraP2, band interpolation and search for valleys (14 atoms, 13 bands, 139 irreducible k-points): 2 s on 4 vCPUs (AMD EPYC).", "Together these used 2.0 vCPU-hours."]}}